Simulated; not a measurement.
{"material": "Cmce CoGe₂(201) on P4₂/mnm TaO₂(100)", "family": "joints between two conductors", "design": {"substrate": "TaO2", "film": "CoGe2", "fit": 1}, "method": "One abrupt interface between two stoichiometric slabs in vacuum, at 0 K, with the film strained to the substrate. Indices are on the axes of each space group's standard setting. Each crystal was relaxed beforehand in r²SCAN+rVV10 in VASP. The learned potential PET-MAD ranked its faces and endings, and with D3 chose the arrangement, and but for magnetic metals and some other magnets set the film's thinning and inner displacements and each slab's far face, which DFT holds as they are. r²SCAN+rVV10 in our DFT code (PAW, 480 eV, dipole correction) relaxed up to 6 Å on each side of the interface, and the same atoms of each slab alone, for up to three pairs of endings. The values are those of the pair with the highest work of separation less the cost of its two cuts, which is the potential's less what the bare slabs gain in DFT.", "check_against_measurements": {"summary": "The works were compared with published values for 30 pairs. The 6 pairs of solid elements, whose values rest on estimated surface energies, were 0.27 J/m² off (root mean square), but the 24 of a metal on a carbide, nitride or boride, mostly measured as liquid drops and then raised by 28% (the median by which the solid metals' calculated surface energies exceed their liquids' measured surface tensions), were 1.3 J/m² too high on average, and their differences hardly beat predicting none (1.15 against 1.26 J/m²). The work functions of 41 faces, nearly all of elements, were 0.31 eV off, and 0.11 eV too low on average. Works between other compounds, and the distance, are unchecked. About a fifth of the library was added after this comparison: most of its magnets, ordered alloys and semimetals, every crystal of over 24 atoms, and those with Pr, Nd or a noble gas.", "properties": {"work of separation": {"bar": "missed, with an error in a change of 1.18 J/m², against a bar of 0.45 and 1.44 for predicting no change", "least_change_taken_as_resolved": "1.45 J/m²"}, "contact potential": {"bar": "missed, with an error in a change of 0.41 eV, against a bar of 0.30 and 0.82 for predicting no change", "least_change_taken_as_resolved": "0.45 eV"}}}, "warnings": ["Nothing tests how far the two crystals would react in time, or whether this interface could be grown. Other faces, endings or oxygen contents can give very different values."], "caution": "Some of these results are doubtful; see the notes after them.", "substrate": {"formula": "TaO2", "space_group": "P4_2/mnm", "lattice_lengths_A": [4.948, 4.948, 2.853], "face": "(100)", "cells_in_the_ending": 1, "outer_planes_before_relaxing": "O, Ta at 1.1 Å, O at 2.1 Å, O at 2.5 Å", "on_the_relaxed_bare_face": "each element's outermost atom lies at a depth of 0.0 Å for O and 1.1 Å for Ta", "bare_work_function_eV": 4.33}, "film": {"formula": "CoGe2", "space_group": "Cmce", "lattice_lengths_A": [10.748, 5.582, 5.584], "face": "(201)", "cells_in_the_ending": 1, "outer_planes_before_relaxing": "CoGe, CoGe₂ at 0.4 Å, Ge at 0.7 Å, CoGe at 2.1 Å", "on_the_relaxed_bare_face": "each element's outermost atom lies at a depth of 0.0 Å for Ge and 0.4 Å for Co", "note": "The lattice lengths are the unstrained crystal's, and the bare levels the strained film's.", "bare_work_function_eV": 4.77}, "fit": "2 cells of CoGe₂(201) on 6 of TaO₂(100), with [010] along [001], in 84.7 Å² and 162 atoms; the film is strained by +2.2% and −4.2% in the plane and +1.2% along its normal", "values": {"work_of_separation_J_per_m2": 0.89, "shortest_distance_across_A": 1.89, "contact_potential_eV": 0.44}, "standard_errors": {}, "definitions": {"work_of_separation_J_per_m2": "The energy to part the interface into two relaxed slabs, with the film still strained.", "shortest_distance_across_A": "The shortest distance between an atom of the substrate and one of the film.", "contact_potential_eV": "The film's work function less the substrate's, on the bare faces that join."}, "search": ["the learned potential PET-MAD, with D3's dispersion, relaxed 32 placings, and has a work of separation of 0.85 J/m² for this one", "TaO₂ ends, before relaxing and in one cell of its face, in O, Ta at 1.1 Å, O at 2.1 Å, O at 2.5 Å", "CoGe₂ ends, before relaxing and in one cell of its face, in CoGe, CoGe₂ at 0.4 Å, Ge at 0.7 Å, CoGe at 2.1 Å"], "other_endings": [], "bonding": "shortest distance across 1.89 Å (Co–O, the film's atom first); contacts within 1.17 times their covalent radii and 0.7 Å of both atoms' shortest: Co–O 2.4 per nm² at 1.89–1.90 Å, Ge–O 1.2 per nm² at 1.98 Å, Co–Ta 3.5 per nm² at 2.51–3.20 Å, Ge–Ta 8.3 per nm² at 2.56–2.97 Å", "structure": {"cell_A": [[5.707, 0.0, 0.0], [0.0, 14.844, 0.0], [0.0, 0.0, 38.4]], "symbols": "O Ta O O Ta O O Ta O O Ta O O Ta O O Ta O O Ta O O Ta O O Ta O O Ta O O Ta O O Ta O O Ta O O Ta O O Ta O O Ta O O Ta O O Ta O O Ta O O Ta O O Ta O O Ta O O Ta O O Ta O O Ta O O Ta O O Ta O O Ta O O Ta O O Ta O Ge Co Ge Ge Co Ge Ge Co Ge Ge Co Ge Ge Co Ge Ge Co Ge Ge Co Ge Ge Co Ge Ge Co Ge Ge Co Ge Ge Co Ge Ge Co Ge Ge Co Ge Ge Co Ge Ge Co Ge Ge Co Ge Ge Co Ge Ge Co Ge Ge Co Ge Ge Co Ge Ge Co Ge Ge Co Ge Ge Co Ge Ge Co Ge", "substrate_atoms": 90, "positions_from_the_learned_potential_A": [[1.43, 0.39, 7.5], [0.0, 14.79, 8.74], [1.43, 3.62, 9.43], [5.7, 1.28, 10.09], [1.43, 2.45, 11.12], [5.7, 3.62, 12.08], [1.42, 1.1, 12.54], [0.0, 0.0, 13.58], [1.42, 3.76, 14.44], [5.66, 1.41, 15.02], [1.5, 2.5, 15.98], [0.06, 3.62, 16.83], [1.38, 1.12, 17.41], [0.02, 14.82, 18.44], [1.49, 3.77, 19.2], [1.43, 5.33, 7.5], [0.0, 4.9, 8.74], [1.43, 8.56, 9.43], [5.7, 6.23, 10.09], [1.43, 7.4, 11.12], [5.7, 8.56, 12.08], [1.42, 6.05, 12.54], [0.0, 4.95, 13.58], [1.43, 8.74, 14.49], [0.01, 6.36, 15.02], [1.51, 7.45, 16.05], [5.7, 8.6, 16.77], [1.42, 6.08, 17.51], [0.03, 4.91, 18.49], [1.45, 8.58, 18.98], [1.43, 10.28, 7.5], [0.0, 9.84, 8.74], [1.43, 13.51, 9.43], [5.7, 11.18, 10.09], [1.43, 12.35, 11.12], [5.7, 13.51, 12.08], [1.42, 11.0, 12.54], [0.0, 9.9, 13.58], [1.42, 13.72, 14.55], [0.07, 11.3, 15.06], [1.41, 12.4, 16.24], [5.55, 13.67, 16.67], [1.47, 10.89, 17.55], [0.04, 9.73, 18.48], [1.38, 13.37, 18.36], [4.28, 0.39, 7.5], [2.86, 14.79, 8.74], [4.28, 3.62, 9.43], [2.85, 1.28, 10.09], [4.28, 2.45, 11.12], [2.85, 3.62, 12.08], [4.28, 1.1, 12.54], [2.85, 0.0, 13.58], [4.28, 3.81, 14.54], [2.92, 1.36, 14.99], [4.23, 2.49, 16.07], [2.81, 3.74, 16.86], [4.23, 1.15, 17.62], [2.74, 14.82, 18.44], [4.31, 3.62, 18.83], [4.28, 5.33, 7.5], [2.86, 4.9, 8.74], [4.28, 8.56, 9.43], [2.85, 6.23, 10.09], [4.28, 7.4, 11.12], [2.85, 8.56, 12.08], [4.28, 6.05, 12.54], [2.85, 4.95, 13.58], [4.28, 8.74, 14.49], [2.84, 6.31, 15.0], [4.21, 7.45, 16.03], [2.87, 8.67, 16.88], [4.36, 6.06, 17.48], [2.91, 5.01, 18.45], [4.28, 8.4, 18.89], [4.28, 10.28, 7.5], [2.86, 9.84, 8.74], [4.28, 13.51, 9.43], [2.85, 11.18, 10.09], [4.28, 12.35, 11.12], [2.85, 13.51, 12.08], [4.28, 11.0, 12.54], [2.85, 9.9, 13.58], [4.28, 13.62, 14.38], [2.77, 11.31, 15.06], [4.28, 12.32, 16.01], [2.97, 13.64, 16.7], [4.29, 11.02, 17.54], [2.94, 9.87, 18.69], [4.23, 13.78, 19.13], [0.1, 7.52, 30.9], [4.26, 5.81, 30.58], [2.69, 3.97, 30.7], [0.03, 3.92, 30.66], [1.35, 9.48, 30.48], [3.1, 7.9, 30.43], [5.07, 9.25, 29.1], [1.35, 7.72, 28.66], [2.82, 5.83, 28.7], [5.63, 5.83, 28.67], [1.35, 3.96, 28.5], [2.28, 9.93, 28.35], [3.32, 3.67, 27.07], [4.23, 9.63, 26.76], [2.75, 7.76, 26.71], [5.68, 7.77, 26.71], [4.22, 5.88, 26.66], [0.46, 4.44, 26.33], [2.28, 5.6, 25.07], [4.21, 4.19, 24.75], [2.82, 9.66, 24.81], [5.64, 9.66, 24.8], [1.35, 7.78, 24.66], [5.15, 6.34, 24.34], [3.34, 7.55, 23.11], [1.39, 6.14, 22.76], [5.62, 4.21, 22.65], [2.83, 4.23, 22.69], [4.22, 9.76, 22.82], [0.46, 8.33, 22.35], [2.3, 9.63, 21.32], [4.25, 8.32, 20.78], [5.66, 6.26, 20.75], [2.81, 6.29, 20.78], [4.2, 4.16, 20.63], [4.87, 10.66, 20.69], [2.95, 0.1, 30.9], [1.41, 13.23, 30.58], [5.54, 11.39, 30.7], [2.89, 11.34, 30.66], [4.21, 2.06, 30.48], [0.25, 0.48, 30.43], [2.22, 1.83, 29.1], [4.21, 0.3, 28.66], [5.67, 13.25, 28.7], [2.77, 13.25, 28.67], [4.21, 11.38, 28.5], [5.13, 2.51, 28.35], [0.47, 11.1, 27.07], [1.38, 2.21, 26.76], [5.6, 0.34, 26.71], [2.82, 0.35, 26.71], [1.37, 13.3, 26.66], [3.31, 11.86, 26.33], [5.12, 13.06, 25.15], [1.38, 11.6, 24.87], [5.69, 2.31, 24.74], [2.75, 2.3, 24.74], [4.22, 0.4, 24.74], [2.27, 13.82, 24.43], [0.47, 0.18, 23.21], [4.2, 13.57, 22.89], [2.75, 11.63, 22.93], [5.67, 11.63, 22.99], [1.38, 2.27, 22.65], [3.39, 0.91, 22.46], [5.2, 1.99, 21.07], [1.31, 0.58, 20.57], [2.67, 13.5, 21.08], [5.68, 13.52, 21.09], [1.27, 11.63, 20.86], [2.39, 2.59, 20.49]], "relaxed_positions_A": [[1.43, 0.39, 7.5], [0.0, 14.79, 8.74], [1.43, 3.62, 9.43], [5.7, 1.28, 10.09], [1.43, 2.45, 11.12], [5.7, 3.62, 12.08], [1.42, 1.1, 12.54], [0.0, 0.0, 13.58], [1.42, 3.73, 14.45], [5.64, 1.38, 15.03], [1.45, 2.49, 15.99], [0.06, 3.59, 16.9], [1.4, 1.05, 17.36], [0.04, 14.82, 18.51], [1.5, 3.78, 19.24], [1.43, 5.33, 7.5], [0.0, 4.9, 8.74], [1.43, 8.56, 9.43], [5.7, 6.23, 10.09], [1.43, 7.4, 11.12], [5.7, 8.56, 12.08], [1.42, 6.05, 12.54], [0.0, 4.95, 13.58], [1.42, 8.75, 14.52], [0.0, 6.32, 15.02], [1.5, 7.42, 16.06], [5.71, 8.56, 16.86], [1.41, 6.07, 17.5], [0.02, 4.92, 18.56], [1.46, 8.66, 19.08], [1.43, 10.28, 7.5], [0.0, 9.84, 8.74], [1.43, 13.51, 9.43], [5.7, 11.18, 10.09], [1.43, 12.35, 11.12], [5.7, 13.51, 12.08], [1.42, 11.0, 12.54], [0.0, 9.9, 13.58], [1.43, 13.77, 14.6], [0.12, 11.29, 15.06], [1.43, 12.39, 16.23], [5.57, 13.52, 16.74], [1.45, 10.93, 17.56], [0.01, 9.75, 18.52], [1.42, 13.45, 18.44], [4.28, 0.39, 7.5], [2.86, 14.79, 8.74], [4.28, 3.62, 9.43], [2.85, 1.28, 10.09], [4.28, 2.45, 11.12], [2.85, 3.62, 12.08], [4.28, 1.1, 12.54], [2.85, 0.0, 13.58], [4.28, 3.84, 14.6], [2.94, 1.37, 15.01], [4.26, 2.48, 16.08], [2.81, 3.65, 16.9], [4.26, 1.13, 17.63], [2.74, 14.87, 18.54], [4.28, 3.63, 18.9], [4.28, 5.33, 7.5], [2.86, 4.9, 8.74], [4.28, 8.56, 9.43], [2.85, 6.23, 10.09], [4.28, 7.4, 11.12], [2.85, 8.56, 12.08], [4.28, 6.05, 12.54], [2.85, 4.95, 13.58], [4.29, 8.73, 14.52], [2.86, 6.32, 14.98], [4.21, 7.45, 16.05], [2.85, 8.65, 16.92], [4.36, 6.03, 17.5], [2.91, 5.04, 18.52], [4.25, 8.45, 18.94], [4.28, 10.28, 7.5], [2.86, 9.84, 8.74], [4.28, 13.51, 9.43], [2.85, 11.18, 10.09], [4.28, 12.35, 11.12], [2.85, 13.51, 12.08], [4.28, 11.0, 12.54], [2.85, 9.9, 13.58], [4.28, 13.61, 14.39], [2.71, 11.3, 15.05], [4.27, 12.27, 15.96], [2.99, 13.53, 16.73], [4.27, 10.95, 17.48], [2.91, 9.92, 18.73], [4.24, 13.83, 19.14], [0.12, 7.59, 31.03], [4.28, 5.88, 30.72], [2.71, 4.04, 30.83], [0.05, 3.99, 30.8], [1.37, 9.55, 30.61], [3.12, 7.97, 30.56], [5.09, 9.32, 29.23], [1.37, 7.79, 28.8], [2.84, 5.9, 28.83], [5.65, 5.9, 28.81], [1.37, 4.03, 28.63], [2.3, 10.0, 28.49], [3.34, 3.74, 27.2], [4.25, 9.7, 26.89], [2.76, 7.83, 26.85], [5.7, 7.84, 26.85], [4.24, 5.95, 26.79], [0.47, 4.51, 26.46], [2.3, 5.66, 25.2], [4.24, 4.24, 24.89], [2.84, 9.71, 24.92], [5.66, 9.7, 24.9], [1.39, 7.82, 24.75], [5.16, 6.4, 24.46], [3.34, 7.61, 23.22], [1.39, 6.18, 22.87], [5.63, 4.25, 22.78], [2.85, 4.27, 22.81], [4.25, 9.78, 22.9], [0.47, 8.37, 22.42], [2.35, 9.64, 21.4], [4.27, 8.28, 20.83], [5.71, 6.25, 20.86], [2.81, 6.29, 20.89], [4.21, 4.2, 20.7], [4.9, 10.63, 20.78], [2.97, 0.17, 31.03], [1.43, 13.3, 30.72], [5.56, 11.46, 30.83], [2.91, 11.41, 30.8], [4.22, 2.13, 30.61], [0.26, 0.55, 30.56], [2.23, 1.9, 29.23], [4.23, 0.37, 28.8], [5.69, 13.32, 28.83], [2.79, 13.32, 28.81], [4.23, 11.45, 28.63], [5.15, 2.58, 28.49], [0.49, 11.17, 27.2], [1.39, 2.28, 26.89], [5.62, 0.41, 26.85], [2.84, 0.42, 26.85], [1.39, 13.37, 26.79], [3.33, 11.93, 26.46], [5.13, 13.11, 25.27], [1.39, 11.66, 25.01], [5.71, 2.35, 24.88], [2.78, 2.33, 24.86], [4.24, 0.42, 24.83], [2.27, 13.86, 24.54], [0.45, 0.25, 23.32], [4.2, 13.59, 22.95], [2.76, 11.64, 23.03], [5.69, 11.66, 23.09], [1.41, 2.29, 22.73], [3.39, 0.93, 22.58], [5.23, 2.07, 21.2], [1.33, 0.62, 20.57], [2.71, 13.49, 21.14], [5.73, 13.55, 21.2], [1.31, 11.64, 20.9], [2.41, 2.66, 20.59]], "largest_force_eV_per_A": 0.126}, "notes_on_the_results": {"warnings": ["The joined cell has rearranged, moving an atom of O in TaO₂ by 1.2 Å, and another search could end elsewhere."]}, "run_times": ["structure search with the learned potential PET-MAD and D3 (162 atoms): 415 s on 16 vCPUs (AMD EPYC).", "r²SCAN+rVV10 relaxation of a slab in our DFT code, 4 runs (72 to 162 atoms): 167 to 1,395 s each on 16 vCPUs (AMD EPYC, Intel Xeon).", "r²SCAN+rVV10 single point of a slab in our DFT code, 3 runs (72 to 162 atoms): 62 to 411 s each on 16 vCPUs (AMD EPYC, Intel Xeon)."]}